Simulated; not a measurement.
{"formula": "HfTaZn4", "space_group": "F-43m", "property": "altermagnetism and spin splitting", "method": {"name": "r²SCAN", "program": "dft", "known_error": "Its classing of a given order agreed with a second analysis for all 137 antiferromagnets in our tests, so it is as sure as the calculated order and structure."}, "notes": ["In the calculated order, spins are opposed in half of the Ta–Ta pairs at 5.07 Å and in all at 7.16 Å. The real crystal's pattern can be another.", "The values leave out spin–orbit coupling.", "The remaining notes are on the crystal's structure and ground state.", "The magnetic orders were compared without spin–orbit coupling, which is strong on Ta, and can change which is lowest.", "r²SCAN can give a metal moments that are too large, or that the real one lacks, and can choose the wrong order."], "caution": "The crystal's structure or ground state is in some doubt; see the notes after the results.", "values": {"is_altermagnet": false, "largest_spin_moment_within_a_sphere_μB": 0.66}, "structure": {"cell": {"a": 7.164}, "sites": [["Hf", "4a", 0, 0, 0], ["Ta", "4c", 0.25, 0.25, 0.25], ["Zn", "16e", 0.6246, 0.6246, 0.6246]], "relaxed_in": "r²SCAN", "starting_structure": "a calculated one from the Alexandria database"}, "ground_state": {"method": "r²SCAN", "program": "dft", "energy_above_hull_meV_per_atom": 30, "magnetic_order": "antiferromagnetic"}, "notes_on_the_results": {"notes": ["It isn't an altermagnet, since a translation takes one spin's atoms to the other's, which makes the two spins' bands the same at every k-point. None of the orders that were searched is one.", "The remaining notes are on the crystal's structure and ground state.", "In its magnetic order, a distortion strains the crystal by up to 0.7% and shifts atoms by up to 0.02 Å, which is averaged out in the structure that is given."]}}